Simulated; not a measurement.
{"what": "Modifying a surface, as before an etch: added Cl, on bare Ru(10-10)", "coverage": "8 Cl atoms in the cell, which is 8.7 per nm², or 1 for each (1×1) cell of the unreconstructed face", "series": "The coverage changes, through 1, 2, 4, 6, 8, 12 and 16 in the cell.", "method": "Plane-wave PAW DFT in our DFT code, with a smooth cutoff centred on 570 eV, a shifted 3×4 mesh, a dipole correction, and Gaussian smearing of 0.2 eV, extrapolated to zero. Slabs and gases were relaxed in r²SCAN+rVV10. RPBE and rev-vdW-DF2 are single points on the r²SCAN+rVV10 structures and lattice, and of those only rev-vdW-DF2 has dispersion. The cell keeps the untreated lattice, so a modified layer can be strained. Energies have no zero-point, thermal or spin–orbit terms, and none is a barrier. Each slab's energy had a search for lower electronic states, spin-polarised ones included. Each gas is the lowest of a few shapes, in each functional's own lowest spin, which needn't be the measured ground state.", "starting_surface": "Ru₆₄, over 91.7 Å². The slab was cut from the bulk crystal, with 8 atomic layers. The lowest 2 are held at the bulk's places.", "search": "Basin hopping with short anneals, on the learned potentials PET-MAD-XS and PET-MAD-S (1.6), which have no spin, tried 15,151 structures, with the added atoms on the surface, in its bonds and beneath it. The lowest structures at a lower coverage (repeated at other sites) and with other added elements were also tried here, first on a learned potential. The surface's own atoms could move, but none was added or lost. A structure didn't count if a molecule had come off, if two like added atoms had bonded, if one lay among the held atoms, or if it stood over 6 Å above the starting top. DFT calculated 16 of them and relaxed 2, with PET-MAD-S choosing the optimiser's steps. The lowest in this cell needn't be the real surface's form, nor one that it can reach.", "known_errors": "This kind's check against measurements passed for structures, and missed for energies and levels. In r²SCAN+rVV10, 25 bond lengths of adatoms on metals, Si and Ge were off by a mean 1.3% (0.03 Å), and the commonest site was right in all 30 layers, though for I on Ni(100) the lowest structure was a rebuilt one, and not the measured overlayer. It overbound H, O, Cl and I on metals by a mean 12% of the bond to the free atom (0.41 eV in 14 cases, against a mark of 8%), and by 28% in the four with a halogen. On those 14, rev-vdW-DF2 erred by 12% and RPBE by 5%. They take the lowest calculated coverage, which can be below the measured one. In r²SCAN+rVV10, eight changes of a work function, ionisation energy or electron affinity were off by a mean 38% (0.51 eV, against a mark of 25%), and 11 of 12 measured signs were right. The largest error was 87% (2.6 eV), for O on diamond, where the search found a rebuilt layer that the real surface needn't have. Against nine measured enthalpies of reactions among main-group gases, the bare electronic energies were off by a mean 2% (0.16 eV) in r²SCAN+rVV10, 8% in RPBE, 5% in rev-vdW-DF2 and 2% in HSE06. Against four of tungsten's fluorides, which also lack spin–orbit coupling, r²SCAN+rVV10 overbound by a mean 7% (0.9 eV). Removal energies haven't been checked against measurements, and aren't etch rates. They can jump by several eV between coverages, with how well the hole heals. Of about 1,600 whose remaining atoms another calculation also reached, a fifth were over 10% lower with the rest in its lowest known form. RPBE's removal energies can be far below the others'. In one test each on Si, TiN and HfO₂, relaxing the slabs in RPBE at its own volume raised them by 1, 5 and 19% (up to 0.65 eV), which closed under a fifth of that difference. A second search, twice as hard and from another seed, ended over 0.05 eV a cell above or below the first in 3 of 78 plain overlayers, and in 33 of 76 rebuilt layers. Those 33 differed by a median 3% of the mean reaction energy (0.04 eV), and four by over 10%. On the same structures and one k-point, VASP differed from our DFT code by a mean 0.7% in both 173 reaction energies (0.01 eV) and 100 removal energies (0.03 eV).", "doubts": ["Some of these results are doubtful; see the notes after them."], "lowest_structure_in_r²SCAN+rVV10": "The added atoms lie on the surface, and break none of its back bonds.", "reaction_energies_eV (negative is downhill)": [{"reaction": "1/2 Cl₂(g) → Cl(surface)", "mean_from_the_starting_surface": {"r²SCAN+rVV10": -2.6, "RPBE": -1.78, "rev-vdW-DF2": -2.36}, "methods_on_its_sign": "they agree", "mean_from_6_to_8_in_the_cell": {"r²SCAN+rVV10": -2.36, "RPBE": -1.3, "rev-vdW-DF2": -2.08}}, {"reaction": "Cl(g) → Cl(surface)", "mean_from_the_starting_surface": {"r²SCAN+rVV10": -3.91, "RPBE": -3.07, "rev-vdW-DF2": -3.78}, "methods_on_its_sign": "they agree"}, {"reaction": "HCl(g) → Cl(surface) + 1/2 H₂(g)", "mean_from_the_starting_surface": {"r²SCAN+rVV10": -1.64, "RPBE": -0.87, "rev-vdW-DF2": -1.5}, "methods_on_its_sign": "they agree"}], "taking_off_an_atom": {"about": "The energy to take one atom of the surface into the gas, alone or with ligands from within 5 Å. PET-MAD-S ranked up to 12 unlike atoms that have enough within that reach, mostly with only their own and the nearest others, and DFT relaxed what the easiest of those left behind. That had no further search, so each value is an upper bound on its reaction's energy in this cell. A lone atom was taken from a modified site. Bonds and moves are net changes, since a like atom can drop into the hole. Only these products were tried.", "from_this_surface": [{"leaves_as": "Ru(g)", "its_unpaired_electrons_in_r²SCAN+rVV10": 4, "energy_eV": {"r²SCAN+rVV10": 7.3, "RPBE": 6.32, "rev-vdW-DF2": 7.71}, "methods_on_the_sign": "they agree", "bonds_cut": {"Ru–Ru": 8, "Ru–Cl": 2}, "atoms_tried": 2, "largest_move_of_the_rest_Å": 0.2, "doubts": ["Some of these results are doubtful; see the notes after them."], "notes_on_the_results": {"doubts": ["It's magnetic in r²SCAN+rVV10 (6.9 μB over all atoms) but hardly or not at all in RPBE, so that may be r²SCAN's known excess of magnetism."]}}, {"leaves_as": "RuCl₃(g)", "its_unpaired_electrons_in_r²SCAN+rVV10": 3, "energy_eV": {"r²SCAN+rVV10": 7.95, "RPBE": 4.91, "rev-vdW-DF2": 7.75}, "methods_on_the_sign": "they agree", "bonds_cut": {"Ru–Cl": 7, "Ru–Ru": 8}, "net_bonds_gained_by_the_rest": {"Ru–Cl": -1}, "its_ligands": "It had 2 of its 3 ligands, and took 1 from other atoms.", "atoms_tried": 3, "largest_move_of_the_rest_Å": 0.82, "doubts": ["Some of these results are doubtful; see the notes after them."], "notes_on_the_results": {"doubts": ["It's magnetic in r²SCAN+rVV10 (10.1 μB over all atoms) but hardly or not at all in RPBE, so that may be r²SCAN's known excess of magnetism.", "In r²SCAN+rVV10 the program warned of: unconfirmed state.", "In RPBE the program warned of: unconfirmed state.", "In rev-vdW-DF2 the program warned of: unconfirmed state."]}}, {"leaves_as": "RuCl₄(g)", "its_unpaired_electrons_in_r²SCAN+rVV10": 4, "energy_eV": {"r²SCAN+rVV10": 9.32, "RPBE": 5.58, "rev-vdW-DF2": 8.63}, "methods_on_the_sign": "they agree", "bonds_cut": {"Ru–Cl": 10, "Ru–Ru": 8}, "its_ligands": "It had 2 of its 4 ligands, and took 2 from other atoms.", "atoms_tried": 3, "largest_move_of_the_rest_Å": 0.16, "doubts": ["Some of these results are doubtful; see the notes after them."], "with_the_rest_in_its_lowest_known_form": {"about": "Another calculation reached a lower structure of the remaining atoms, by taking Ru off the surface with added Cl (4 in the cell). Getting there from this one may take several hops, which weren't calculated, or only another order of the spins.", "energy_eV": {"r²SCAN+rVV10": 8.63, "RPBE": 4.49, "rev-vdW-DF2": 7.93}, "doubts": ["Some of these results are doubtful; see the notes after them."], "notes_on_the_results": {"doubts": ["It's magnetic in r²SCAN+rVV10 (12.2 μB over all atoms) but hardly or not at all in RPBE, so that may be r²SCAN's known excess of magnetism.", "In r²SCAN+rVV10 the program warned of: unconfirmed state.", "In RPBE the program warned of: unconfirmed state.", "In rev-vdW-DF2 the program warned of: unconfirmed state."]}}, "notes_on_the_results": {"doubts": ["It's magnetic in r²SCAN+rVV10 (10.8 μB over all atoms) but hardly or not at all in RPBE, so that may be r²SCAN's known excess of magnetism.", "In r²SCAN+rVV10 the program warned of: unconfirmed state.", "In RPBE the program warned of: unconfirmed state.", "In rev-vdW-DF2 the program warned of: unconfirmed state."]}}], "from_the_starting_surface": [{"leaves_as": "Ru(g)", "its_unpaired_electrons_in_r²SCAN+rVV10": 4, "energy_eV": {"r²SCAN+rVV10": 7.91, "RPBE": 6.92, "rev-vdW-DF2": 8.22}, "methods_on_the_sign": "they agree", "bonds_cut": {"Ru–Ru": 8}, "atoms_tried": 3, "largest_move_of_the_rest_Å": 0.07, "doubts": ["Some of these results are doubtful; see the notes after them."], "notes_on_the_results": {"doubts": ["It's magnetic in r²SCAN+rVV10 (13.0 μB over all atoms) but hardly or not at all in RPBE, so that may be r²SCAN's known excess of magnetism.", "In r²SCAN+rVV10 the program warned of: unconfirmed state.", "In RPBE the program warned of: unconfirmed state.", "In rev-vdW-DF2 the program warned of: unconfirmed state."]}}]}, "the_modified_layer": {"about": "All in r²SCAN+rVV10, as means over each group. For the surface's own atoms, two numbers are the values before and after the modification. Bonds are judged by distance. A back bond joins two of the starting surface's atoms, other than H and terminal groups, and counts as broken once it's 25% longer or another atom has gone into it. ICOHP (more negative for a stronger covalent bond, and not a bond energy) and the bond order ICOBI come from our DFT code's own, still provisional projection, and compare only between bonds of the same elements. Bader's charges are left out where their basins are in doubt. Löwdin's depend on the projection, and show only trends.", "added_atoms": [{"atoms": "8 Cl, bonded to 3 Ru", "height_over_those_Å": 1.89, "Bader_charge_e": -0.46, "Löwdin_charge_e": -0.23, "Cl–Ru": {"length_Å": 2.479, "range_Å": [2.43, 2.57], "ICOHP_eV": -1.79, "ICOBI": 0.25}}], "lowest_and_highest_added_atom_over_the_starting_top_Å": [1.7, 1.7], "mean_distance_to_the_nearest_like_added_atom_Å": {"Cl": 3.28}, "the_surface's_atoms": [{"atoms": "8 Ru, bonded to 1 Cl of the added atoms", "rise_Å": -0.02, "Bader_charge_e": [-0.03, 0.14], "change_of_Löwdin_charge_e": 0.13, "back_bonds_an_atom": {"before": 10.0, "kept": 10.0}, "kept_back_bonds": {"to": "Ru", "length_Å": [2.642, 2.643], "ICOHP_eV": [-1.56, -1.53], "ICOBI": [0.337, 0.325]}}, {"atoms": "8 Ru, bonded to 2 Cl of the added atoms", "rise_Å": 0.06, "Bader_charge_e": [-0.04, 0.25], "change_of_Löwdin_charge_e": 0.14, "size_of_the_Hirshfeld_moment_μB": [0.75, 0], "back_bonds_an_atom": {"before": 8.0, "kept": 8.0}, "kept_back_bonds": {"to": "Ru", "length_Å": [2.627, 2.651], "ICOHP_eV": [-1.64, -1.48], "ICOBI": [0.386, 0.339]}}], "broken_back_bonds_in_the_cell": 0, "the_cell's_net_and_summed_absolute_moments_μB": {"before": [-0.0, 13.8], "after": [0.0, 7.0], "note": "6.4 of that last sum lies on the held atoms at the slab's back, and not in the modified layer."}}, "levels_eV": {"work_function_before_and_after": {"r²SCAN+rVV10": [4.86, 4.86], "RPBE": [4.57, 4.6], "rev-vdW-DF2": [5.01, 4.91]}, "its_change": {"r²SCAN+rVV10": 0.0, "RPBE": 0.03, "rev-vdW-DF2": -0.1}}, "other_structures": {"others_that_r²SCAN+rVV10_relaxed_to_within_0.01_to_0.2_eV_a_cell": 0, "some_with_other_sites_or_bonds (which needn't be the next lowest)": [{"r²SCAN+rVV10_energy_above_this_one_eV_a_cell": 1.86, "added_atoms": "4 Cl bonded to 2 Ru; 4 Cl bonded to 3 Ru. Broken bonds of the surface's own: 8. New ones: 4."}]}, "structure": {"about": "Relaxed in r²SCAN+rVV10, in Cartesian Å, and without its 32 deepest atoms.", "cell": [[10.788, 0.0, 0.0], [0.0, 8.504, 0.0], [0.0, 0.0, 27.0]], "added": ["Cl 9.44 6.25 11.34", "Cl 4.05 6.25 11.34", "Cl 1.35 4.38 11.34", "Cl 9.44 2.00 11.33", "Cl 4.05 2.00 11.33", "Cl 6.74 4.38 11.33", "Cl 6.74 0.13 11.33", "Cl 1.35 0.13 11.33"], "others": ["Ru 8.09 3.19 9.69", "Ru 8.09 7.44 9.69", "Ru 10.79 3.19 9.69", "Ru 10.79 7.44 9.69", "Ru 2.70 7.44 9.69", "Ru 2.70 3.19 9.69", "Ru 5.39 7.44 9.69", "Ru 5.39 3.19 9.69", "Ru 6.74 1.04 8.94", "Ru 6.74 5.30 8.94", "Ru 1.35 1.04 8.94", "Ru 4.05 5.33 8.94", "Ru 9.44 1.08 8.94", "Ru 9.44 5.33 8.94", "Ru 1.35 5.30 8.94", "Ru 4.05 1.08 8.94", "Ru 6.74 3.18 7.41", "Ru 6.74 7.43 7.41", "Ru 1.35 3.18 7.41", "Ru 9.44 3.20 7.41", "Ru 9.44 7.45 7.41", "Ru 1.35 7.43 7.41", "Ru 4.05 7.45 7.41", "Ru 4.05 3.20 7.41", "Ru 5.39 1.06 6.66", "Ru 5.39 5.31 6.66", "Ru 8.09 1.06 6.66", "Ru 8.09 5.31 6.66", "Ru 10.79 5.31 6.66", "Ru 10.79 1.06 6.66", "Ru 2.70 5.31 6.66", "Ru 2.70 1.06 6.66"]}, "notes_on_the_results": {"doubts": ["It's magnetic in r²SCAN+rVV10 (7.0 μB over all atoms) but hardly or not at all in RPBE, so that may be r²SCAN's known excess of magnetism.", "Of the starting surface: It's magnetic in r²SCAN+rVV10 (13.8 μB over all atoms) but hardly or not at all in RPBE, so that may be r²SCAN's known excess of magnetism."]}, "run_times": ["r²SCAN+rVV10 relaxation of the starting surface in our DFT code, with other functionals' single points (64 atoms): 5,924 s on 16 vCPUs (AMD EPYC).", "r²SCAN+rVV10 relaxations of a gas in our DFT code, with other functionals' single points, 7 runs (1 to 5 atoms): 29 to 2,336 s each on 8 vCPUs (AMD EPYC).", "relaxations with the treatment undone, on the learned potential PET-MAD-S (1.6): 34 s on 32 vCPUs (Intel Xeon 6975P-C).", "r²SCAN+rVV10 relaxations of the surfaces that products leave behind, in our DFT code, with other functionals' single points, 2 runs (63 to 67 atoms): 2,002 to 8,081 s each on 32 vCPUs (AMD EPYC).", "basin hopping on the learned potentials PET-MAD-XS and PET-MAD-S (1.6), 2 runs (72 atoms): 774 to 813 s each on 16 vCPUs (AMD EPYC).", "r²SCAN+rVV10 relaxations of a coverage's candidates in our DFT code, with other functionals' single points (72 atoms): 6,227 s on 32 vCPUs (AMD EPYC).", "relaxations with a learned potential, and not DFT, 3 runs (72 atoms): 1 s each on one shared H100."]}